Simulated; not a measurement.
{"formula": "AsSeS", "space_group": "P2_1", "property": "band gap", "method": {"name": "HSE06, without phonons or spin–orbit coupling, but for the values that name the coupling", "program": "dft", "known_error": "In our tests on 150 semiconductors to which it gave 1 to 4 eV, HSE06 missed the measured gap by 0.3 eV on average, and was up to about 1 eV too narrow in ionic ones."}, "notes": ["HSE06's band edges were sought on its k-mesh, at points where the ground state's bands lie at or near their edges, and where its own levels pointed to a narrower gap. So a place that symmetry doesn't fix is usually taken from those bands, and is only rough.", "In our tests on 16 gaps under 4 eV, HSE06 with the coupling was 0.2 eV narrower than measured on average, and it can be 1 eV narrower in an ionic crystal.", "Coordinates of k are in the reciprocal axes of the conventional cell."], "caution": "The crystal's structure or ground state is in some doubt; see the notes after the results.", "values": {"band_gap_eV": 1.96, "gap_type": "indirect", "valence_top_at": "near k = (0, 0.33, 0)", "conduction_bottom_at": "zone-boundary point k = (0.5, 0, −0.5)", "least_direct_gap_eV": 2.23, "least_direct_gap_at": "near k = (0.03, 0.3, 0.06)", "band_gap_with_spin_orbit_eV": 1.91}, "structure": {"cell": {"a": 6.556, "b": 7.584, "c": 6.626, "beta": 103.28}, "sites": [["As", "2a", 0.2211, 0, 0.3052], ["As", "2a", 0.2375, 0.5078, 0.1132], ["Se", "2a", 0.1043, 0.4035, 0.6061], ["Se", "2a", 0.3041, 0.6287, 0.7955], ["S", "2a", 0.1144, 0.0592, 0.9633], ["S", "2a", 0.3796, 0.7331, 0.324]], "relaxed_in": "r²SCAN+rVV10", "starting_structure": "a calculated one from the Alexandria database"}, "ground_state": {"method": "r²SCAN+rVV10", "program": "dft", "energy_above_hull_meV_per_atom": 82, "band_gap_eV": 1.35, "magnetic_order": "none"}, "notes_on_the_results": {"notes": ["The gap with spin–orbit coupling is HSE06's, less the 0.05 eV that the coupling takes from the gap in r²SCAN on this structure.", "The remaining notes are on the crystal's structure and ground state.", "The crystal's relaxation moved far from the starting structure."]}, "run_times": {"this_property": ["HSE06 single point with band energies (12 atoms, 48 k-points, bands at 3 k-points): 48 s on 16 vCPUs (AMD EPYC).", "r²SCAN single point, 2 runs (12 atoms): 13 s (36 k-points) and 33 s (126 k-points) on 4 vCPUs (AMD EPYC).", "r²SCAN single point with band energies (12 atoms, 36 k-points, bands at 77 k-points): 13 s on 16 vCPUs (AMD EPYC).", "r²SCAN single point with band energies, 2 runs (12 atoms, 36 k-points): 19 s (bands at 38 k-points) and 21 s (bands at 39 k-points) on 4 vCPUs (AMD EPYC).", "r²SCAN+SOC single point with band energies (12 atoms, 36 k-points, with a search for the band edges over many further k-points): 55 s on 16 vCPUs (AMD EPYC).", "Together these used 37 vCPU-minutes.", "Of these, the runs added for a study of the band edges with spin–orbit coupling (methods run: r²SCAN, r²SCAN+SOC) used 24 vCPU-minutes.", "A calculation may also rest on runs that weren't added for it."]}}